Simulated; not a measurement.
{"formula": "Na3AgSn2O6", "space_group": "C2/m", "property": "Mössbauer parameters", "of": {"nucleus": "119Sn"}, "method": {"name": "r²SCAN", "program": "dft", "known_error": "In our tests its isomer shifts missed 27 measured ones by 0.12 mm/s on average, and its splittings were typically a quarter off, and too large for tin(II)."}, "notes": ["The parameters are for atoms at rest. Velocities are for the γ ray of 23.87 keV. The splitting has the sign of eQVzz, for the excited level's tabulated quadrupole moment Q of −132 mb (Stone, IAEA, INDC(NDS)-0833, 2021).", "The isomer shift is against CaSnO₃ or SnO₂, from the density at the nucleus by a straight line that is fitted to the measured shifts of 27 sites. How well it ranks similar crystals hasn't been tested.", "Spin–orbit coupling is left out, which can move the gradients at and beside Sn. In our tests it moved some heavy elements' by next to nothing, and Bi's in Bi₂Se₃ by over half.", "The remaining notes are on the crystal's structure and ground state.", "r²SCAN puts Cu's and Ag's filled d levels too high, so such a compound's gap is typically 0.8 to 1.5 eV too narrow, and can close."], "values": {"sites": {"Sn": {"isomer_shift_mm_per_s": 0.28, "quadrupole_splitting_mm_per_s": -0.17, "Vzz_1e21_V_per_m2": 1.85, "asymmetry": 0.71, "Vzz_axis": "at 55° to its shortest bond (to O)"}}}, "structure": {"cell": {"a": 5.632, "b": 9.703, "c": 5.8, "beta": 109.77}, "sites": [["Na", "2a", 0, 0, 0], ["Na", "4g", 0, 0.346, 0], ["Ag", "2d", 0, 0.5, 0.5], ["Sn", "4h", 0, 0.1677, 0.5], ["O", "4i", 0.1914, 0, 0.7166], ["O", "8j", 0.2327, 0.1914, 0.2848]], "relaxed_in": "r²SCAN", "starting_structure": "a calculated one, made by putting other elements into a structure from the Materials Project or the Crystallography Open Database and relaxing it with the learned potential PET-OMat"}, "ground_state": {"method": "r²SCAN", "program": "dft", "energy_above_hull_meV_per_atom": 40, "magnetic_order": "none"}, "notes_on_the_results": {"notes": ["By Löwdin's projections, Sn's valence shell holds 0.87 s and 1.55 p electrons, of which the p orbital along the axis of Vzz holds 0.52 electrons, and the two across it 0.52 each on average. These counts move charge from anions to cations, so they compare only between sites with like neighbours, and to about 0.03 electron. In our tests an imbalance of under 0.2 electron followed the gradient poorly. In a few test crystals an s electron was worth about +3.6 mm/s of shift, and a p electron −0.4."]}, "run_times": {"this_property": ["r²SCAN single point with electric field gradients (12 atoms, 256 k-points): 29 s on 4 vCPUs (Intel Xeon).", "r²SCAN single point (12 atoms, 256 k-points): 39 s on 4 vCPUs (Intel Xeon).", "Together these used 4.5 vCPU-minutes."]}}